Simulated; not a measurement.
{"formula": "C6H6Au2N4Sn", "space_group": "C2/c", "property": "Mössbauer parameters", "of": {"nucleus": "119Sn"}, "method": {"name": "r²SCAN+rVV10", "program": "dft", "known_error": "In our tests its isomer shifts missed 27 measured ones by 0.12 mm/s on average, and its splittings were typically a quarter off, and too large for tin(II)."}, "notes": ["The parameters are for atoms at rest. Velocities are for the γ ray of 23.87 keV. The splitting has the sign of eQVzz, for the excited level's tabulated quadrupole moment Q of −132 mb (Stone, IAEA, INDC(NDS)-0833, 2021).", "The isomer shift is against CaSnO₃ or SnO₂, from the density at the nucleus by a straight line that is fitted to the measured shifts of 27 sites. How well it ranks similar crystals hasn't been tested.", "Spin–orbit coupling is left out, which can move the gradients at and beside Au and Sn. In our tests it moved some heavy elements' by next to nothing, and Bi's in Bi₂Se₃ by over half.", "The remaining notes are on the crystal's structure and ground state.", "The gap in r²SCAN+rVV10 is typically 20 to 30% too narrow, by our tests.", "With spin–orbit coupling a gap in r²SCAN+rVV10 is usually too narrow, so it needn't be nearer the real one than the gap without."], "caution": "The crystal's structure or ground state is in some doubt; see the notes after the results.", "values": {"sites": {"Sn": {"isomer_shift_mm_per_s": 1.48, "quadrupole_splitting_mm_per_s": 5.07, "Vzz_1e21_V_per_m2": -61.1, "asymmetry": 0.03, "Vzz_axis": "towards a neighbouring C"}}}, "structure": {"cell": {"a": 18.242, "b": 10.605, "c": 6.318, "beta": 109.47}, "sites": [["Au", "4a", 0, 0, 0], ["Au", "4e", 0, 0.2672, 0.25], ["Sn", "4c", 0.25, 0.25, 0], ["C", "8f", 0.099, 0.2727, 0.5014], ["C", "8f", 0.1055, 0.0674, 0.0537], ["C", "8f", 0.196, 0.3946, 0.1241], ["N", "8f", 0.1573, 0.2749, 0.6496], ["N", "8f", 0.1665, 0.1104, 0.0819], ["H", "8f", 0.1341, 0.3943, 1.0282], ["H", "8f", 0.2053, 0.3746, 0.3], ["H", "8f", 0.222, 0.4847, 0.1074]], "relaxed_in": "r²SCAN+rVV10", "starting_structure": "a measured one from the Crystallography Open Database"}, "ground_state": {"method": "r²SCAN+rVV10", "program": "dft", "energy_above_hull_meV_per_atom": 332, "magnetic_order": "none"}, "notes_on_the_results": {"notes": ["By Löwdin's projections, Sn's valence shell holds 1.05 s and 1.59 p electrons, of which the p orbital along the axis of Vzz holds 0.67 electrons, and the two across it 0.46 each on average. These counts move charge from anions to cations, so they compare only between sites with like neighbours, and to about 0.03 electron. In our tests such counts followed large changes of a gradient, but not always those of about 10%. In a few test crystals an s electron was worth about +3.6 mm/s of shift, and a p electron −0.4.", "The remaining notes are on the crystal's structure and ground state.", "Its volume ends 7% smaller than in the measured structure from which it began."]}, "run_times": {"this_property": ["r²SCAN+rVV10 single point with electric field gradients (38 atoms, 72 k-points): 18 s on 16 vCPUs (AMD EPYC).", "r²SCAN+rVV10 single point (38 atoms, 72 k-points): 22 s on 16 vCPUs (AMD EPYC).", "Together these used 11 vCPU-minutes."]}}